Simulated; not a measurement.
{"material": "amorphous Ge₀.₆Zr₀.₄O₂ on monolayer WS₂", "family": "amorphous insulators on monolayer channels", "design": {"channel": "WS2", "host": "Ge", "guest": "Zr", "share": 0.4, "nitrogen": 0}, "what": "one periodic stack of amorphous Ge₀.₆Zr₀.₄O₂ and monolayer WS₂, with two interfaces", "formula": "W12Zr16Ge24H8O84S24", "method": "A stack is periodic, with one perfect trigonal prismatic sheet of 12 formula units between the two faces of a film of the insulator. The film was melted and quenched alone by the learned potential PET-MAD, with every mass set to 25 u, and four hydrogens on each face, which extra anions balance (two H₂O in an oxide). Restraints kept it within 21 Å, the anions apart, and each hydrogen on an anion near its face. That potential, with D3's dispersion, laid the sheet on the film and set the stack's height. Then r²SCAN+rVV10 relaxed its atoms for up to about eight steps at Γ, and r²SCAN at one other k-point lined up the sheet and the film's middle by the potentials at their atoms. The insulator's edges are medians over 6 cells of the glass alone, which PET-MAD quenched and r²SCAN relaxed. They are from PBE0 with 1/ε∞ of exact exchange, in one snapshot of PET-MAD's zero-point and 300 K vibrations. The sheet is cut from the 2H crystal, as r²SCAN+rVV10 relaxes that. Its edges are the free sheet's in HSE06, each moved as spin–orbit coupling moves r²SCAN's. The code is our DFT code, but for the crystal, the spin–orbit shifts and the glass's ε∞, which are VASP's.", "check_against_measurements": {"summary": "This method failed its check, against 20 barriers for holes by photoemission on MoS₂ and WS₂ of one or more layers. A change of insulator was 1.31 eV off (root mean square), where 0.5 was allowed and predicting no change gives 1.28. The values were 1.0 eV off, and the worst, one each of TiO₂ and ZnO, 2.5 eV. Three changes of channel on silica were 0.95 eV off, against 0.57. Six conduction edges by internal photoemission were from 0.4 eV too low to 1.4 eV too high. These figures are from before hydrogen was tethered to the anions in the melt. The channel's gap, which the barrier for electrons subtracts, is unchecked, as are the density, the permittivity and the bonds.", "properties": {}}, "caveats": ["The barriers rest on the dipoles of the film's faces, which the potential and the assumed amount of hydrogen set, and the standard errors leave that out. The potential feels no long-range field, and nothing keeps a film unpolarised. So a stack's barriers are for the film's middle, between faces whose own can differ by 2 eV. An insulator that is grown on a sheet may meet it quite differently, and its screening of the sheet's gap isn't included.", "A stack has a gap if r²SCAN gives it over 0.3 eV at its one k-point. The others are averaged in, and the mean is unsound if they are the majority.", "By our own rule, a cell is partly crystallised if its cations' strongest Bragg peak is over half a perfect crystal's. Glassy ones have 0.15 to 0.4 of it, and some lie between.", "The hybrid's gaps of these glasses can miss those of real films by about 2 eV either way. Silica's is 9.9 eV against a measured 8.9 (Afanas'ev and Stesmans, 2000).", "The quick quench leaves defects in some films, such as molecules of water, or silicon with under four anions."], "this_stack": {"electron_barrier_ev": 0.701, "hole_barrier_ev": 3.545, "r2scan_gap_at_one_k_point_ev": 2.356}, "mean_of_all_stacks": {"electron_barrier_ev": 1.035, "hole_barrier_ev": 3.21, "percent_with_a_gap": 93.75}, "partly_crystallised": false, "strongest_bragg_peak_of_the_cations": 0.271, "closest_pair_across_without_hydrogen": {"atoms": "S–O", "angstrom": 2.85}, "hydrogens_on_no_anion": 0, "oxygens_with_two_or_more_hydrogens": 0, "quench_ps": 14.7, "structure_from_learned_potential": {"lattice_angstrom": [[10.97, 0.0, 0.0], [-5.485, 9.5, 0.0], [0.0, 0.0, 26.934]], "sites_fractional": [["W", 0.1613, 0.6453, 0.06], ["S", 0.8268, 0.3099, 0.003], ["S", 0.8281, 0.3128, 0.1188], ["W", 0.3283, 0.9777, 0.0614], ["S", 0.9932, 0.6447, 0.0023], ["S", 0.9926, 0.6431, 0.1172], ["W", 0.161, 0.1451, 0.0612], ["S", 0.8275, 0.8117, 0.0029], ["S", 0.8281, 0.8116, 0.119], ["W", 0.3274, 0.478, 0.0609], ["S", 0.9949, 0.1448, 0.0031], ["S", 0.9948, 0.1459, 0.1191], ["W", 0.4948, 0.8115, 0.0608], ["S", 0.1608, 0.4773, 0.0025], ["S", 0.1603, 0.4804, 0.1178], ["W", 0.4935, 0.3108, 0.0612], ["S", 0.1618, 0.9782, 0.0037], ["S", 0.1604, 0.9775, 0.119], ["W", 0.6605, 0.6451, 0.061], ["S", 0.3275, 0.311, 0.0032], ["S", 0.3272, 0.3118, 0.1191], ["W", 0.8275, 0.9783, 0.0611], ["S", 0.4938, 0.644, 0.0029], ["S", 0.4933, 0.6446, 0.1191], ["W", 0.6605, 0.1443, 0.0614], ["S", 0.3286, 0.8126, 0.0026], ["S", 0.3274, 0.8102, 0.1184], ["W", 0.8259, 0.4767, 0.0602], ["S", 0.4938, 0.1441, 0.0037], ["S", 0.4937, 0.1448, 0.1195], ["W", 0.9934, 0.8112, 0.0607], ["S", 0.6587, 0.4775, 0.0031], ["S", 0.661, 0.4782, 0.1188], ["W", 0.9938, 0.3111, 0.0608], ["S", 0.6615, 0.9788, 0.003], ["S", 0.6607, 0.9778, 0.1192], ["Zr", 0.3594, 0.0578, 0.5123], ["Zr", 0.7703, 0.9425, 0.4864], ["O", 0.4388, 0.5114, 0.4382], ["Ge", 0.3367, 0.8455, 0.6141], ["O", 0.9017, 0.5853, 0.7887], ["O", 0.4188, 0.8976, 0.3727], ["O", 0.0682, 0.3598, 0.6604], ["Zr", 0.2774, 0.5097, 0.6511], ["O", 0.3737, 0.5547, 0.7141], ["Ge", 0.7566, 0.5166, 0.6673], ["O", 0.7455, 0.3815, 0.7163], ["Ge", 0.6302, 0.3673, 0.5768], ["O", 0.4818, 0.9981, 0.8054], ["Ge", 0.3518, 0.3777, 0.4842], ["O", 0.673, 0.5843, 0.7041], ["Ge", 0.0427, 0.7671, 0.6263], ["O", 0.1946, 0.3883, 0.4902], ["O", 0.2992, 0.131, 0.802], ["O", 0.939, 0.6414, 0.6708], ["O", 0.9759, 0.8851, 0.6151], ["O", 0.7118, 0.1189, 0.412], ["O", 0.1163, 0.8933, 0.2834], ["O", 0.2989, 0.1987, 0.4763], ["Ge", 0.3434, 0.4684, 0.3734], ["Ge", 0.8245, 0.7931, 0.3803], ["O", 0.9407, 0.3503, 0.7869], ["O", 0.0364, 0.6876, 0.5714], ["O", 0.4398, 0.1173, 0.7166], ["O", 0.0733, 0.1983, 0.8284], ["O", 0.5229, 0.7111, 0.2686], ["O", 0.9962, 0.0313, 0.3453], ["Ge", 0.6243, 0.9898, 0.779], ["O", 0.3999, 0.6211, 0.5305], ["O", 0.2178, 0.8617, 0.7616], ["O", 0.1394, 0.741, 0.2074], ["Zr", 0.718, 0.2483, 0.4789], ["O", 0.7526, 0.0967, 0.5109], ["O", 0.96, 0.2155, 0.2828], ["Zr", 0.001, 0.5371, 0.5227], ["Ge", 0.069, 0.3318, 0.4346], ["O", 0.222, 0.4444, 0.3174], ["O", 0.9765, 0.1379, 0.4375], ["O", 0.3244, 0.383, 0.6101], ["O", 0.7386, 0.3679, 0.629], ["Ge", 0.651, 0.3979, 0.8691], ["Zr", 0.6122, 0.1825, 0.6778], ["O", 0.5084, 0.44, 0.5232], ["Ge", 0.3079, 0.2212, 0.6259], ["O", 0.6523, 0.3595, 0.4409], ["Zr", 0.0926, 0.5369, 0.3444], ["O", 0.7709, 0.0628, 0.8193], ["O", 0.7451, 0.9022, 0.6688], ["O", 0.7291, 0.6249, 0.4035], ["O", 0.5574, 0.2116, 0.5395], ["O", 0.2607, 0.667, 0.6218], ["O", 0.0291, 0.9092, 0.8303], ["Zr", 0.57, 0.6429, 0.5646], ["O", 0.9391, 0.4581, 0.2926], ["O", 0.1797, 0.6778, 0.4785], ["O", 0.4952, 0.0745, 0.4605], ["O", 0.9809, 0.1184, 0.6048], ["O", 0.9858, 0.3827, 0.5664], ["O", 0.6816, 0.1046, 0.7277], ["O", 0.9932, 0.8565, 0.4082], ["O", 0.5874, 0.8235, 0.7604], ["O", 0.5091, 0.6744, 0.6335], ["Zr", 0.136, 0.0786, 0.4228], ["Zr", 0.9748, 0.0235, 0.6838], ["O", 0.5109, 0.278, 0.9049], ["O", 0.7568, 0.7481, 0.3191], ["O", 0.6791, 0.8736, 0.5667], ["Ge", 0.6759, 0.9572, 0.6209], ["O", 0.9784, 0.3213, 0.375], ["Zr", 0.3529, 0.6567, 0.4647], ["Zr", 0.482, 0.8499, 0.3064], ["Ge", 0.818, 0.4056, 0.7776], ["O", 0.6284, 0.5429, 0.8569], ["Zr", 0.8531, 0.1031, 0.3606], ["Ge", 0.5698, 0.6393, 0.3178], ["O", 0.9273, 0.6455, 0.4754], ["O", 0.4045, 0.936, 0.2572], ["O", 0.2167, 0.8813, 0.6459], ["O", 0.1934, 0.9319, 0.4634], ["Ge", 0.1467, 0.0448, 0.3144], ["Zr", 0.0185, 0.7882, 0.7737], ["O", 0.227, 0.1045, 0.571], ["O", 0.2112, 0.1355, 0.8984], ["O", 0.2524, 0.0788, 0.3662], ["O", 0.2012, 0.1828, 0.2714], ["Ge", 0.148, 0.3073, 0.2735], ["O", 0.2134, 0.295, 0.3991], ["Zr", 0.7054, 0.5446, 0.4688], ["O", 0.4627, 0.6717, 0.3627], ["O", 0.957, 0.1342, 0.7349], ["O", 0.1854, 0.3911, 0.2159], ["Ge", 0.9332, 0.1868, 0.7928], ["O", 0.3508, 0.907, 0.5541], ["O", 0.5135, 0.9541, 0.6391], ["Ge", 0.1467, 0.0898, 0.8373], ["O", 0.6685, 0.5371, 0.6036], ["Zr", 0.5775, 0.6974, 0.705], ["O", 0.7672, 0.1482, 0.6264], ["O", 0.4794, 0.2477, 0.6261], ["O", 0.9449, 0.3761, 0.467], ["O", 0.7747, 0.4391, 0.5288], ["O", 0.9534, 0.8665, 0.7228], ["O", 0.6804, 0.0, 0.3202], ["O", 0.4737, 0.4577, 0.3333], ["O", 0.6686, 0.3173, 0.8151], ["Ge", 0.5376, 0.9787, 0.4187], ["Ge", 0.0389, 0.0201, 0.5689], ["Ge", 0.0772, 0.7583, 0.4399], ["O", 0.2168, 0.5236, 0.4067], ["O", 0.8086, 0.449, 0.9016], ["O", 0.535, 0.8478, 0.4592], ["Ge", 0.3623, 0.0302, 0.7717], ["O", 0.0694, 0.6691, 0.3857], ["Ge", 0.2242, 0.8269, 0.2625], ["O", 0.2355, 0.702, 0.3013], ["O", 0.9708, 0.9793, 0.5109], ["O", 0.7727, 0.9073, 0.407], ["O", 0.6988, 0.7199, 0.5036], ["Ge", 0.9518, 0.2675, 0.6133], ["O", 0.1869, 0.1362, 0.6721], ["H", 0.2517, 0.4902, 0.2203], ["H", 0.9311, 0.2867, 0.2782], ["H", 0.0397, 0.6855, 0.2135], ["H", 0.8435, 0.436, 0.2979], ["H", 0.2009, 0.0553, 0.9168], ["H", 0.4163, 0.2463, 0.8927], ["H", 0.8367, 0.5328, 0.9208], ["H", 0.702, 0.6087, 0.8353]]}, "structure_after_r2scan": {"lattice_angstrom": [[10.97, 0.0, 0.0], [-5.485, 9.5, 0.0], [0.0, 0.0, 26.934]], "sites_fractional": [["W", 0.0848, 0.6041, 0.0532], ["S", 0.7504, 0.2681, 0.9959], ["S", 0.7514, 0.2711, 0.1122], ["W", 0.2508, 0.9361, 0.0547], ["S", 0.9165, 0.6027, 0.9948], ["S", 0.9178, 0.6034, 0.1116], ["W", 0.085, 0.1046, 0.0544], ["S", 0.7505, 0.7703, 0.9954], ["S", 0.7516, 0.7706, 0.1121], ["W", 0.2514, 0.4379, 0.0543], ["S", 0.9189, 0.1043, 0.9958], ["S", 0.9182, 0.1045, 0.1125], ["W", 0.4188, 0.7709, 0.0535], ["S", 0.085, 0.4369, 0.9954], ["S", 0.0843, 0.4389, 0.1118], ["W", 0.4176, 0.2705, 0.0546], ["S", 0.0848, 0.9374, 0.9963], ["S", 0.083, 0.9358, 0.1124], ["W", 0.5846, 0.604, 0.054], ["S", 0.2519, 0.272, 0.9965], ["S", 0.2512, 0.2713, 0.1128], ["W", 0.7518, 0.9375, 0.0539], ["S", 0.418, 0.6036, 0.9956], ["S", 0.4183, 0.6047, 0.1124], ["W", 0.584, 0.1032, 0.0545], ["S", 0.2522, 0.7718, 0.9953], ["S", 0.2525, 0.769, 0.1115], ["W", 0.7506, 0.4365, 0.0533], ["S", 0.4156, 0.1019, 0.9973], ["S", 0.4174, 0.1033, 0.1131], ["W", 0.9168, 0.7696, 0.0535], ["S", 0.5835, 0.4368, 0.9958], ["S", 0.5855, 0.4377, 0.1123], ["W", 0.9182, 0.2708, 0.054], ["S", 0.5856, 0.9384, 0.9956], ["S", 0.5848, 0.9366, 0.1123], ["Zr", 0.3805, 0.0757, 0.5134], ["Zr", 0.796, 0.9621, 0.4877], ["O", 0.4489, 0.5251, 0.4356], ["Ge", 0.3682, 0.8646, 0.6145], ["O", 0.9307, 0.5968, 0.7899], ["O", 0.429, 0.9107, 0.3765], ["O", 0.1004, 0.3782, 0.6635], ["Zr", 0.3116, 0.5297, 0.6546], ["O", 0.4157, 0.5744, 0.7159], ["Ge", 0.8062, 0.5295, 0.6782], ["O", 0.7935, 0.3936, 0.7206], ["Ge", 0.6582, 0.3881, 0.5795], ["O", 0.5037, 0.9966, 0.8043], ["Ge", 0.3696, 0.3932, 0.4829], ["O", 0.7068, 0.5947, 0.7036], ["Ge", 0.0751, 0.7859, 0.629], ["O", 0.2106, 0.3979, 0.4906], ["O", 0.3295, 0.1431, 0.8011], ["O", 0.9839, 0.6657, 0.6779], ["O", 0.0054, 0.9008, 0.6181], ["O", 0.731, 0.1343, 0.4143], ["O", 0.122, 0.9022, 0.2846], ["O", 0.3193, 0.2136, 0.4759], ["Ge", 0.352, 0.4803, 0.3724], ["Ge", 0.8426, 0.8077, 0.3821], ["O", 0.9762, 0.3631, 0.7959], ["O", 0.0606, 0.6968, 0.5758], ["O", 0.4706, 0.1317, 0.7181], ["O", 0.1041, 0.2028, 0.8346], ["O", 0.5383, 0.7326, 0.2705], ["O", 0.0067, 0.0371, 0.3474], ["Ge", 0.6552, 0.0017, 0.7801], ["O", 0.4188, 0.6376, 0.5288], ["O", 0.2426, 0.874, 0.7589], ["O", 0.1331, 0.7333, 0.2118], ["Zr", 0.7378, 0.2632, 0.4812], ["O", 0.7742, 0.1138, 0.5137], ["O", 0.9632, 0.2202, 0.2864], ["Zr", 0.0262, 0.551, 0.5244], ["Ge", 0.0853, 0.3433, 0.4357], ["O", 0.2296, 0.4543, 0.3174], ["O", 0.992, 0.147, 0.4401], ["O", 0.3513, 0.3969, 0.6144], ["O", 0.769, 0.3948, 0.6326], ["Ge", 0.6662, 0.3729, 0.8757], ["Zr", 0.6431, 0.1981, 0.6801], ["O", 0.525, 0.4596, 0.5198], ["Ge", 0.3372, 0.2355, 0.6295], ["O", 0.6766, 0.3778, 0.4434], ["Zr", 0.0982, 0.5445, 0.3458], ["O", 0.798, 0.0739, 0.8221], ["O", 0.7765, 0.9237, 0.669], ["O", 0.7479, 0.6394, 0.406], ["O", 0.5764, 0.2331, 0.5419], ["O", 0.2927, 0.6873, 0.6254], ["O", 0.0577, 0.9177, 0.8291], ["Zr", 0.5909, 0.6599, 0.5632], ["O", 0.9482, 0.4595, 0.2941], ["O", 0.2006, 0.6928, 0.4788], ["O", 0.5178, 0.0932, 0.4626], ["O", 0.0093, 0.1351, 0.6083], ["O", 0.0225, 0.4016, 0.5685], ["O", 0.7119, 0.1175, 0.7291], ["O", 0.0093, 0.8703, 0.4119], ["O", 0.6267, 0.8382, 0.7611], ["O", 0.5396, 0.6947, 0.6341], ["Zr", 0.1549, 0.0923, 0.4236], ["Zr", 0.0033, 0.0429, 0.6874], ["O", 0.5481, 0.2174, 0.9047], ["O", 0.7702, 0.7628, 0.3215], ["O", 0.7057, 0.8925, 0.5672], ["Ge", 0.7075, 0.979, 0.621], ["O", 0.9904, 0.3298, 0.3771], ["Zr", 0.3749, 0.6737, 0.4626], ["Zr", 0.4888, 0.8635, 0.3084], ["Ge", 0.8529, 0.4166, 0.7851], ["O", 0.5959, 0.4858, 0.8737], ["Zr", 0.8649, 0.113, 0.362], ["Ge", 0.583, 0.6586, 0.3195], ["O", 0.9506, 0.6625, 0.4792], ["O", 0.4069, 0.9439, 0.2588], ["O", 0.2498, 0.9031, 0.6464], ["O", 0.2153, 0.9477, 0.4645], ["Ge", 0.1572, 0.0559, 0.3149], ["Zr", 0.0432, 0.7976, 0.7724], ["O", 0.2543, 0.1229, 0.5733], ["O", 0.258, 0.1191, 0.8985], ["O", 0.2656, 0.0896, 0.3661], ["O", 0.2109, 0.1965, 0.2733], ["Ge", 0.1502, 0.3154, 0.2739], ["O", 0.2248, 0.3053, 0.3988], ["Zr", 0.7306, 0.562, 0.4714], ["O", 0.4712, 0.6876, 0.3635], ["O", 0.9894, 0.152, 0.7402], ["O", 0.1734, 0.3902, 0.2154], ["Ge", 0.9658, 0.1975, 0.7997], ["O", 0.3769, 0.9248, 0.5547], ["O", 0.5454, 0.9771, 0.6392], ["Ge", 0.1814, 0.0951, 0.8392], ["O", 0.6836, 0.5538, 0.5963], ["Zr", 0.6175, 0.7162, 0.7045], ["O", 0.7993, 0.1701, 0.6279], ["O", 0.5089, 0.2625, 0.6306], ["O", 0.9651, 0.3898, 0.4691], ["O", 0.8025, 0.4495, 0.5316], ["O", 0.9695, 0.8787, 0.7246], ["O", 0.6882, 0.0116, 0.324], ["O", 0.4857, 0.4761, 0.3327], ["O", 0.6921, 0.3234, 0.815], ["Ge", 0.556, 0.9947, 0.4201], ["Ge", 0.0661, 0.0367, 0.5719], ["Ge", 0.097, 0.7728, 0.4417], ["O", 0.2272, 0.534, 0.4069], ["O", 0.8418, 0.4546, 0.8958], ["O", 0.5555, 0.8658, 0.4607], ["Ge", 0.3896, 0.0385, 0.7718], ["O", 0.0792, 0.6799, 0.3873], ["Ge", 0.2262, 0.831, 0.2638], ["O", 0.2434, 0.7119, 0.3038], ["O", 0.9947, 0.9947, 0.5145], ["O", 0.7863, 0.9185, 0.4088], ["O", 0.721, 0.7398, 0.5029], ["Ge", 0.9855, 0.2874, 0.6158], ["O", 0.2144, 0.149, 0.6752], ["H", 0.2248, 0.4915, 0.2191], ["H", 0.9338, 0.2913, 0.2809], ["H", 0.0536, 0.7462, 0.205], ["H", 0.8596, 0.4542, 0.2874], ["H", 0.1961, 0.0502, 0.9227], ["H", 0.4491, 0.192, 0.9016], ["H", 0.8617, 0.504, 0.928], ["H", 0.657, 0.5711, 0.8558]]}, "definitions": "The barrier for holes is the channel's valence edge less the insulator's, and that for electrons is the insulator's conduction edge less the channel's. By our own rule, the glass's valence edge passes over one filled level for every 20 anions, which in oxides usually puts it 0.2 to 0.7 eV under the highest, and with nitrogen can put it further. Its conduction edge passes over up to as many empty levels that are spread over fewer than ten atoms.", "run_times": ["r²SCAN and HSE06 on the channel in our DFT code, 2 runs (3 to 12 atoms): 22 to 28 s each on 16 vCPUs (AMD EPYC, Intel Xeon).", "melt, quench and vibrations of the glass with PET-MAD, 6 runs (105 atoms): 1,312 to 3,438 s each on 4 vCPUs (AMD EPYC, Intel Xeon).", "r²SCAN relaxation of the glass in our DFT code, 6 runs (105 atoms): 125 to 722 s each on 16 vCPUs (AMD EPYC, Intel Xeon).", "levels of the glass in our DFT code, once with HSE06 and twice with dielectric-dependent PBE0, 6 runs (105 atoms): 249 to 643 s each on 16 vCPUs (AMD EPYC, Intel Xeon).", "melt and quench of the film with PET-MAD, 16 runs (132 atoms): 806 to 3,617 s each on 4 vCPUs (AMD EPYC, Intel Xeon).", "relaxation of the sheet on the film with PET-MAD and D3, 16 runs (168 atoms): 382 to 946 s each on 4 vCPUs (AMD EPYC, Intel Xeon).", "r²SCAN+rVV10 relaxation of the stack in our DFT code, 16 runs (168 atoms): 64 to 128 s each on 16 vCPUs (AMD EPYC, Intel Xeon)."]}